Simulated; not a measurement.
{"formula": "CaZn(AsO4)(OH)", "space_group": "P2_12_12_1", "property": "infrared spectrum", "method": {"name": "r²SCAN, from the harmonic vibrations at Γ and the Born charges", "program": "dft", "known_error": "In our tests of r²SCAN on 200 measured infrared and Raman lines of 41 crystals, half of the frequencies were within 1.6% and nine in ten within 7%, soft ones worst, but no intensity was compared with a measurement."}, "notes": ["By symmetry, the optical modes are 27A, seen in Raman spectra alone; and 26B1 + 26B2 + 26B3, seen in both Raman and infrared spectra.", "Only a few kinds of bond are examined in naming a mode's motion, so it may also stretch others.", "The lines are at their harmonic, transverse frequencies. Stability away from Γ wasn't calculated. Intensities are areas, averaged over directions and for a mole of the formula as it's written. A relative one has the largest as 100, and is null where symmetry forbids the line. Brackets give the direction of the field that is absorbed. Only the main shares of the kinetic energy are given.", "Harmonic stretches of bonds to H lie several per cent above the real ones.", "The remaining notes are on the crystal's structure and ground state.", "The gap in r²SCAN is typically 20 to 30% too narrow, by our tests."], "values": {"infrared_active_lines": 78, "strongest_line_cm-1": 3418, "its_intensity_km_per_mol": 1392, "total_intensity_km_per_mol": 6026, "highest_polar_longitudinal_frequency_cm-1": 3451, "lines": [{"frequency_cm-1": 84, "symmetry": "B1 (∥ c)", "relative_intensity": 0, "raman_active": true, "kinetic_energy": "Zn 47%, O 27%, Ca 18%"}, {"frequency_cm-1": 85, "symmetry": "A", "relative_intensity": null, "raman_active": true, "kinetic_energy": "Zn 79%"}, {"frequency_cm-1": 85, "symmetry": "B3 (∥ a)", "relative_intensity": 0, "raman_active": true, "kinetic_energy": "Zn 85%"}, {"frequency_cm-1": 96, "symmetry": "A", "relative_intensity": null, "raman_active": true, "kinetic_energy": "Zn 79%"}, {"frequency_cm-1": 100, "symmetry": "A", "relative_intensity": null, "raman_active": true, "kinetic_energy": "O 36%, As 31%, Zn 18%"}, {"frequency_cm-1": 100, "symmetry": "B3 (∥ a)", "relative_intensity": 0, "raman_active": true, "kinetic_energy": "Zn 71%, O 17%"}, {"frequency_cm-1": 103, "symmetry": "B1 (∥ c)", "relative_intensity": 0, "raman_active": true, "kinetic_energy": "As 41%, Ca 34%, O 22%", "motion": "shifts AsO₄ groups"}, {"frequency_cm-1": 106, "symmetry": "B2 (∥ b)", "relative_intensity": 1, "raman_active": true, "kinetic_energy": "Zn 32%, Ca 25%, As 22%"}, {"frequency_cm-1": 110, "symmetry": "A", "relative_intensity": null, "raman_active": true, "kinetic_energy": "O 37%, Ca 23%, As 23%"}, {"frequency_cm-1": 118, "symmetry": "B3 (∥ a)", "relative_intensity": 0, "raman_active": true, "kinetic_energy": "O 37%, Zn 33%, As 23%"}, {"frequency_cm-1": 122, "symmetry": "A", "relative_intensity": null, "raman_active": true, "kinetic_energy": "Zn 49%, Ca 29%, O 19%"}, {"frequency_cm-1": 133, "symmetry": "B1 (∥ c)", "relative_intensity": 4, "raman_active": true, "kinetic_energy": "Zn 39%, As 34%, O 21%"}, {"frequency_cm-1": 136, "symmetry": "B2 (∥ b)", "relative_intensity": 0, "raman_active": true, "kinetic_energy": "As 28%, Ca 26%, Zn 24%"}, {"frequency_cm-1": 139, "symmetry": "B3 (∥ a)", "relative_intensity": 0, "raman_active": true, "kinetic_energy": "O 50%, Zn 26%, As 23%"}, {"frequency_cm-1": 141, "symmetry": "A", "relative_intensity": null, "raman_active": true, "kinetic_energy": "Ca 44%, O 24%, As 22%"}, {"frequency_cm-1": 146, "symmetry": "B2 (∥ b)", "relative_intensity": 0, "raman_active": true, "kinetic_energy": "Ca 42%, Zn 22%, O 19%"}, {"frequency_cm-1": 150, "symmetry": "A", "relative_intensity": null, "raman_active": true, "kinetic_energy": "O 39%, As 33%, Ca 26%", "motion": "shifts AsO₄ groups"}, {"frequency_cm-1": 155, "symmetry": "B2 (∥ b)", "relative_intensity": 3, "raman_active": true, "kinetic_energy": "As 29%, O 29%, Zn 26%"}, {"frequency_cm-1": 162, "symmetry": "B1 (∥ c)", "relative_intensity": 0, "raman_active": true, "kinetic_energy": "O 40%, Ca 35%"}, {"frequency_cm-1": 163, "symmetry": "B3 (∥ a)", "relative_intensity": 0, "raman_active": true, "kinetic_energy": "O 59%, As 24%"}, {"frequency_cm-1": 164, "symmetry": "A", "relative_intensity": null, "raman_active": true, "kinetic_energy": "O 41%, Ca 32%, As 25%"}, {"frequency_cm-1": 166, "symmetry": "B2 (∥ b)", "relative_intensity": 4, "raman_active": true, "kinetic_energy": "Zn 34%, Ca 29%, O 19%"}, {"frequency_cm-1": 168, "symmetry": "B2 (∥ b)", "relative_intensity": 4, "raman_active": true, "kinetic_energy": "Ca 53%, O 34%"}, {"frequency_cm-1": 172, "symmetry": "B1 (∥ c)", "relative_intensity": 0, "raman_active": true, "kinetic_energy": "O 66%, Zn 24%"}, {"frequency_cm-1": 174, "symmetry": "B3 (∥ a)", "relative_intensity": 5, "raman_active": true, "kinetic_energy": "Ca 64%, O 21%"}, {"frequency_cm-1": 183, "symmetry": "B3 (∥ a)", "relative_intensity": 3, "raman_active": true, "kinetic_energy": "O 57%, As 20%, Ca 19%"}, {"frequency_cm-1": 184, "symmetry": "B1 (∥ c)", "relative_intensity": 2, "raman_active": true, "kinetic_energy": "Zn 49%, Ca 27%, O 20%"}, {"frequency_cm-1": 190, "symmetry": "A", "relative_intensity": null, "raman_active": true, "kinetic_energy": "O 56%, Ca 29%"}, {"frequency_cm-1": 195, "symmetry": "B2 (∥ b)", "relative_intensity": 4, "raman_active": true, "kinetic_energy": "O 65%, Ca 18%"}, {"frequency_cm-1": 199, "symmetry": "B1 (∥ c)", "relative_intensity": 1, "raman_active": true, "kinetic_energy": "O 36%, Ca 29%, As 21%"}, {"frequency_cm-1": 207, "symmetry": "B2 (∥ b)", "relative_intensity": 0, "raman_active": true, "kinetic_energy": "O 86%", "motion": "turns AsO₄ groups"}, {"frequency_cm-1": 208, "symmetry": "B1 (∥ c)", "relative_intensity": 1, "raman_active": true, "kinetic_energy": "O 63%, Ca 21%"}, {"frequency_cm-1": 209, "symmetry": "B3 (∥ a)", "relative_intensity": 8, "raman_active": true, "kinetic_energy": "O 52%, Ca 23%, As 18%"}, {"frequency_cm-1": 210, "symmetry": "A", "relative_intensity": null, "raman_active": true, "kinetic_energy": "Ca 54%, O 40%"}, {"frequency_cm-1": 212, "symmetry": "B3 (∥ a)", "relative_intensity": 10, "raman_active": true, "kinetic_energy": "Ca 71%, O 19%"}, {"frequency_cm-1": 223, "symmetry": "B2 (∥ b)", "relative_intensity": 0, "raman_active": true, "kinetic_energy": "Zn 71%, O 25%"}, {"frequency_cm-1": 223, "symmetry": "B1 (∥ c)", "relative_intensity": 15, "raman_active": true, "kinetic_energy": "O 46%, Ca 31%, As 15%"}, {"frequency_cm-1": 228, "symmetry": "A", "relative_intensity": null, "raman_active": true, "kinetic_energy": "O 66%, Ca 25%"}, {"frequency_cm-1": 228, "symmetry": "B3 (∥ a)", "relative_intensity": 0, "raman_active": true, "kinetic_energy": "Ca 59%, O 31%"}, {"frequency_cm-1": 260, "symmetry": "B2 (∥ b)", "relative_intensity": 0, "raman_active": true, "kinetic_energy": "O 42%, Ca 35%"}, {"frequency_cm-1": 269, "symmetry": "B1 (∥ c)", "relative_intensity": 4, "raman_active": true, "kinetic_energy": "Ca 54%, Zn 26%, O 19%"}, {"frequency_cm-1": 273, "symmetry": "B2 (∥ b)", "relative_intensity": 2, "raman_active": true, "kinetic_energy": "O 79%", "motion": "turns AsO₄ groups"}, {"frequency_cm-1": 279, "symmetry": "B1 (∥ c)", "relative_intensity": 0, "raman_active": true, "kinetic_energy": "O 95%", "motion": "turns AsO₄ groups"}, {"frequency_cm-1": 282, "symmetry": "A", "relative_intensity": null, "raman_active": true, "kinetic_energy": "O 92%", "motion": "turns AsO₄ groups"}, {"frequency_cm-1": 292, "symmetry": "B3 (∥ a)", "relative_intensity": 0, "raman_active": true, "kinetic_energy": "O 97%", "motion": "turns AsO₄ groups"}, {"frequency_cm-1": 321, "symmetry": "A", "relative_intensity": null, "raman_active": true, "kinetic_energy": "O 90%", "motion": "bends AsO₄ groups"}, {"frequency_cm-1": 325, "symmetry": "B3 (∥ a)", "relative_intensity": 0, "raman_active": true, "kinetic_energy": "O 88%", "motion": "bends AsO₄ groups"}, {"frequency_cm-1": 332, "symmetry": "B1 (∥ c)", "relative_intensity": 4, "raman_active": true, "kinetic_energy": "O 89%", "motion": "bends AsO₄ groups"}, {"frequency_cm-1": 333, "symmetry": "B2 (∥ b)", "relative_intensity": 0, "raman_active": true, "kinetic_energy": "O 93%", "motion": "bends AsO₄ groups"}, {"frequency_cm-1": 344, "symmetry": "A", "relative_intensity": null, "raman_active": true, "kinetic_energy": "O 87%", "motion": "bends AsO₄ groups"}, {"frequency_cm-1": 349, "symmetry": "B2 (∥ b)", "relative_intensity": 20, "raman_active": true, "kinetic_energy": "O 77%, As 21%", "motion": "bends AsO₄ groups"}, {"frequency_cm-1": 350, "symmetry": "A", "relative_intensity": null, "raman_active": true, "kinetic_energy": "O 84%", "motion": "bends AsO₄ groups"}, {"frequency_cm-1": 351, "symmetry": "B3 (∥ a)", "relative_intensity": 0, "raman_active": true, "kinetic_energy": "O 88%"}, {"frequency_cm-1": 352, "symmetry": "B2 (∥ b)", "relative_intensity": 0, "raman_active": true, "kinetic_energy": "O 82%"}, {"frequency_cm-1": 372, "symmetry": "B1 (∥ c)", "relative_intensity": 10, "raman_active": true, "kinetic_energy": "O 86%", "motion": "bends AsO₄ groups"}, {"frequency_cm-1": 381, "symmetry": "B3 (∥ a)", "relative_intensity": 0, "raman_active": true, "kinetic_energy": "O 85%", "motion": "bends AsO₄ groups"}, {"frequency_cm-1": 384, "symmetry": "A", "relative_intensity": null, "raman_active": true, "kinetic_energy": "O 88%", "motion": "bends AsO₄ groups"}, {"frequency_cm-1": 389, "symmetry": "B1 (∥ c)", "relative_intensity": 15, "raman_active": true, "kinetic_energy": "O 77%, As 20%", "motion": "bends AsO₄ groups"}, {"frequency_cm-1": 391, "symmetry": "B2 (∥ b)", "relative_intensity": 3, "raman_active": true, "kinetic_energy": "O 86%", "motion": "bends AsO₄ groups"}, {"frequency_cm-1": 397, "symmetry": "B1 (∥ c)", "relative_intensity": 0, "raman_active": true, "kinetic_energy": "O 80%", "motion": "bends AsO₄ groups"}, {"frequency_cm-1": 412, "symmetry": "B2 (∥ b)", "relative_intensity": 0, "raman_active": true, "kinetic_energy": "O 85%", "motion": "bends AsO₄ groups"}, {"frequency_cm-1": 415, "symmetry": "B1 (∥ c)", "relative_intensity": 0, "raman_active": true, "kinetic_energy": "O 81%, As 16%", "motion": "bends AsO₄ groups"}, {"frequency_cm-1": 421, "symmetry": "A", "relative_intensity": null, "raman_active": true, "kinetic_energy": "O 82%", "motion": "bends AsO₄ groups"}, {"frequency_cm-1": 422, "symmetry": "B3 (∥ a)", "relative_intensity": 15, "raman_active": true, "kinetic_energy": "O 77%, As 15%", "motion": "bends AsO₄ groups"}, {"frequency_cm-1": 424, "symmetry": "B3 (∥ a)", "relative_intensity": 5, "raman_active": true, "kinetic_energy": "O 90%", "motion": "bends AsO₄ groups"}, {"frequency_cm-1": 431, "symmetry": "A", "relative_intensity": null, "raman_active": true, "kinetic_energy": "O 75%"}, {"frequency_cm-1": 446, "symmetry": "B2 (∥ b)", "relative_intensity": 0, "raman_active": true, "kinetic_energy": "O 82%", "motion": "bends AsO₄ groups"}, {"frequency_cm-1": 447, "symmetry": "B3 (∥ a)", "relative_intensity": 0, "raman_active": true, "kinetic_energy": "O 87%"}, {"frequency_cm-1": 453, "symmetry": "B1 (∥ c)", "relative_intensity": 1, "raman_active": true, "kinetic_energy": "O 80%", "motion": "bends AsO₄ groups"}, {"frequency_cm-1": 461, "symmetry": "B3 (∥ a)", "relative_intensity": 1, "raman_active": true, "kinetic_energy": "O 81%", "motion": "bends AsO₄ groups"}, {"frequency_cm-1": 461, "symmetry": "A", "relative_intensity": null, "raman_active": true, "kinetic_energy": "O 88%", "motion": "shifts OH groups"}, {"frequency_cm-1": 484, "symmetry": "B1 (∥ c)", "relative_intensity": 0, "raman_active": true, "kinetic_energy": "O 92%", "motion": "shifts OH groups"}, {"frequency_cm-1": 492, "symmetry": "B2 (∥ b)", "relative_intensity": 0, "raman_active": true, "kinetic_energy": "O 91%", "motion": "stretches Zn–O"}, {"frequency_cm-1": 525, "symmetry": "A", "relative_intensity": null, "raman_active": true, "kinetic_energy": "O 79%, Zn 17%", "motion": "shifts OH groups"}, {"frequency_cm-1": 525, "symmetry": "B3 (∥ a)", "relative_intensity": 3, "raman_active": true, "kinetic_energy": "O 80%, Zn 16%", "motion": "shifts OH groups"}, {"frequency_cm-1": 526, "symmetry": "B1 (∥ c)", "relative_intensity": 0, "raman_active": true, "kinetic_energy": "O 75%, Zn 23%", "motion": "shifts OH groups"}, {"frequency_cm-1": 527, "symmetry": "B2 (∥ b)", "relative_intensity": 4, "raman_active": true, "kinetic_energy": "O 72%, Zn 25%", "motion": "shifts OH groups"}, {"frequency_cm-1": 759, "symmetry": "A", "relative_intensity": null, "raman_active": true, "kinetic_energy": "O 82%, As 18%", "motion": "stretches As–O antisymmetrically"}, {"frequency_cm-1": 763, "symmetry": "B2 (∥ b)", "relative_intensity": 37, "raman_active": true, "kinetic_energy": "O 84%, As 16%", "motion": "stretches As–O antisymmetrically"}, {"frequency_cm-1": 766, "symmetry": "B1 (∥ c)", "relative_intensity": 16, "raman_active": true, "kinetic_energy": "O 80%, As 20%", "motion": "stretches As–O antisymmetrically"}, {"frequency_cm-1": 778, "symmetry": "B3 (∥ a)", "relative_intensity": 20, "raman_active": true, "kinetic_energy": "O 79%, As 21%", "motion": "stretches As–O antisymmetrically"}, {"frequency_cm-1": 779, "symmetry": "A", "relative_intensity": null, "raman_active": true, "kinetic_energy": "O 79%, As 19%", "motion": "stretches As–O antisymmetrically"}, {"frequency_cm-1": 786, "symmetry": "B3 (∥ a)", "relative_intensity": 7, "raman_active": true, "kinetic_energy": "O 88%", "motion": "stretches As–O"}, {"frequency_cm-1": 786, "symmetry": "B2 (∥ b)", "relative_intensity": 0, "raman_active": true, "kinetic_energy": "O 85%", "motion": "stretches As–O"}, {"frequency_cm-1": 789, "symmetry": "B1 (∥ c)", "relative_intensity": 0, "raman_active": true, "kinetic_energy": "O 83%, As 16%", "motion": "stretches As–O antisymmetrically"}, {"frequency_cm-1": 791, "symmetry": "B1 (∥ c)", "relative_intensity": 18, "raman_active": true, "kinetic_energy": "O 86%", "motion": "stretches As–O"}, {"frequency_cm-1": 798, "symmetry": "A", "relative_intensity": null, "raman_active": true, "kinetic_energy": "O 86%", "motion": "stretches As–O"}, {"frequency_cm-1": 803, "symmetry": "B2 (∥ b)", "relative_intensity": 0, "raman_active": true, "kinetic_energy": "O 80%, As 16%", "motion": "stretches As–O antisymmetrically"}, {"frequency_cm-1": 812, "symmetry": "B3 (∥ a)", "relative_intensity": 9, "raman_active": true, "kinetic_energy": "O 91%", "motion": "stretches As–O"}, {"frequency_cm-1": 816, "symmetry": "A", "relative_intensity": null, "raman_active": true, "kinetic_energy": "O 93%", "motion": "stretches As–O"}, {"frequency_cm-1": 826, "symmetry": "B2 (∥ b)", "relative_intensity": 6, "raman_active": true, "kinetic_energy": "O 89%", "motion": "stretches As–O"}, {"frequency_cm-1": 831, "symmetry": "B1 (∥ c)", "relative_intensity": 9, "raman_active": true, "kinetic_energy": "O 88%", "motion": "stretches As–O"}, {"frequency_cm-1": 851, "symmetry": "B3 (∥ a)", "relative_intensity": 0, "raman_active": true, "kinetic_energy": "O 78%, As 20%", "motion": "stretches As–O antisymmetrically"}, {"frequency_cm-1": 933, "symmetry": "A", "relative_intensity": null, "raman_active": true, "kinetic_energy": "H 94%", "motion": "turns OH groups"}, {"frequency_cm-1": 937, "symmetry": "B1 (∥ c)", "relative_intensity": 6, "raman_active": true, "kinetic_energy": "H 93%", "motion": "turns OH groups"}, {"frequency_cm-1": 948, "symmetry": "B3 (∥ a)", "relative_intensity": 1, "raman_active": true, "kinetic_energy": "H 92%", "motion": "turns OH groups"}, {"frequency_cm-1": 952, "symmetry": "B2 (∥ b)", "relative_intensity": 2, "raman_active": true, "kinetic_energy": "H 89%", "motion": "turns OH groups"}, {"frequency_cm-1": 1001, "symmetry": "B2 (∥ b)", "relative_intensity": 0, "raman_active": true, "kinetic_energy": "H 95%", "motion": "turns OH groups"}, {"frequency_cm-1": 1001, "symmetry": "B1 (∥ c)", "relative_intensity": 0, "raman_active": true, "kinetic_energy": "H 95%", "motion": "turns OH groups"}, {"frequency_cm-1": 1001, "symmetry": "B3 (∥ a)", "relative_intensity": 10, "raman_active": true, "kinetic_energy": "H 95%", "motion": "turns OH groups"}, {"frequency_cm-1": 1005, "symmetry": "A", "relative_intensity": null, "raman_active": true, "kinetic_energy": "H 94%", "motion": "turns OH groups"}, {"frequency_cm-1": 3414, "symmetry": "B1 (∥ c)", "relative_intensity": 25, "raman_active": true, "kinetic_energy": "H 94%", "motion": "stretches O–H"}, {"frequency_cm-1": 3417, "symmetry": "A", "relative_intensity": null, "raman_active": true, "kinetic_energy": "H 94%", "motion": "stretches O–H"}, {"frequency_cm-1": 3418, "symmetry": "B2 (∥ b)", "relative_intensity": 100, "raman_active": true, "kinetic_energy": "H 94%", "motion": "stretches O–H"}, {"frequency_cm-1": 3424, "symmetry": "B3 (∥ a)", "relative_intensity": 1, "raman_active": true, "kinetic_energy": "H 94%", "motion": "stretches O–H"}]}, "structure": {"cell": {"a": 5.921, "b": 7.495, "c": 9.03}, "sites": [["Ca", "4a", 0.0239, 0.1308, 0.1718], ["Zn", "4a", 0.2423, 0.2643, 0.5062], ["H", "4a", 0.0215, -0.0061, 0.4796], ["As", "4a", 0.0172, 0.6239, 0.6766], ["O", "4a", 0.0082, 0.1078, 0.4271], ["O", "4a", 0.0108, 0.948, 0.9425], ["O", "4a", 0.0915, 0.7929, 0.5622], ["O", "4a", 0.2309, 0.1519, 0.7324], ["O", "4a", 0.2433, 0.6035, 0.791]], "relaxed_in": "r²SCAN", "starting_structure": "a measured one from the Crystallography Open Database"}, "ground_state": {"method": "r²SCAN", "program": "dft", "energy_above_hull_meV_per_atom": 0, "magnetic_order": "none"}, "notes_on_the_results": {"notes": ["The Born charges, as means over directions and each element's atoms, are 2.48 for Ca, 2.35 for Zn, 0.64 for H, 3.38 for As and −1.77 for O. A line's dipole needn't follow from the mean Born charges, since their principal values run from 0.28 to 1.29 for H and from −2.71 to −1.27 for O."]}, "run_times": {"this_property": ["r²SCAN DFPT Γ-point phonons, permittivity and Born charges with their ground state (36 atoms, 24 k-points, further k-points of its own for the field's response): 1.9 min on 16 vCPUs (AMD EPYC)."]}}